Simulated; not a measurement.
{"fragment": "Cl", "formula": "Cl", "covered_by": "Cl*, 6 in the cell, or 4.4 a nm²", "face": "Mo₃Si(110)", "about": "Part of a network of reactions for the thermal atomic layer deposition of Mo3Si on itself. The slab was cut from the crystal at rev-vdW-DF2's lattice (a = 4.891 Å), and is 6.7 Å thick, with its lowest 44% of atoms held and Si outermost. In rev-vdW-DF2 it had the lowest surface energy of 15 endings of 5 low-index faces that aren't polar, each in its smallest cell, at chemical potentials midway between those of the film's equilibria with its two neighbouring solids. In rev-vdW-DF2's tests of this slab with Cl, CO and an adatom, a finer k-mesh than the energies' moved an energy of adsorption by up to 0.008 eV (0.5%), a wider cell (where the site was the same) by 0.005 eV (0.3%), and more held layers by 0.05 eV (3.1%), where the percentages are of those energies' mean size.", "method": "Plane-wave PAW DFT in our DFT code. rev-vdW-DF2 made the structures and vibrations, from starts that learned potentials proposed, and r²SCAN+rVV10, optB88-vdW and RPBE are single points on those structures. optB88-vdW is close kin to rev-vdW-DF2, so their agreement shows little. RPBE has no dispersion, so it binds large fragments too weakly, to the slab and to each other. A star marks what is adsorbed. Energies are electronic, with no zero-point energy unless they say so. PET-MAD ran with D3 dispersion. The slab is Mo48Si24, with its lowest 32 atoms held, in a cell of 1.35 nm² by 22.5 Å, with a dipole correction. Its k-mesh is 2×2 shifted for structures and 3×3 shifted for energies, which are extrapolated from a Gaussian smearing of 0.2 eV. Each energy had a search for lower electronic states. rev-vdW-DF2's also tested for a magnet, and the other methods have spin only where it found one. In a bond or a structure the slab's atoms are marked (s) and the layer's (l), and z is from the slab's highest atom under the layer alone. Atoms count as bonded within 1.22 times the sum of their covalent radii plus 0.1 Å, and hollows of different stacking aren't told apart. Wavenumbers are with the slab held still, so by the reduced mass the stretch of a bond to one of its atoms is too low, by up to about half where that atom is much the lighter. The layer is held still too, so the stretch of a heavy atom's bond to one of its light atoms can be several times too low. The layer's copies are spectators, and whatever the equation names is added to them. Every structure has that same count, which stay whole on the slab but are arranged anew, and its energy is taken against the layer alone, as its own search arranged it, which needn't be the lowest way. What is added can squeeze the spectators into the rest of a small cell, which can cost more than on a wide face at this coverage. Only a metal atom that is added, bare or in a complex, may bond to spectators, and not if one of its ligands is their like. Any other bond to one counts as another species, and so as another step. Whether such a layer would form, or last at a process's temperature, isn't tested here.", "the_layer_alone_in_rev-vdW-DF2": {"copies_by_their_bonds": {"Cl to 1 Mo and 1 Si": 6}}, "known_errors": ["Against 9 binding energies of H, O and small molecules on Ru, Rh and Ir, derived from measurements, the mean absolute error was 0.33 eV (29% of the mean size) in rev-vdW-DF2, 0.49 (43%) in r²SCAN+rVV10, 0.33 (29%) in optB88-vdW and 0.29 (25%) in RPBE. In rev-vdW-DF2, all of them were too strong. RPBE's error is mostly that of NH₃ and two alkanes, which it binds too weakly or not at all. In rev-vdW-DF2, 7 differences between them of over 0.2 eV (0.61 on average) were 25% off, and 100% had the right sign. So rev-vdW-DF2 missed our pass mark (0.2 eV and 25%, with differences under 50% off and 85% right in sign). Trends between faces are barely tested. No measured case had a halogen, a precursor or a large ligand, or was on Mo or a compound.", "That check is of clean faces. Among spectators only two values were checked, water's binding among O on Ru and CO's barrier to burning among O on Rh (with 0.44 of a layer, against the measured 0.5), and the mean absolute error was 0.18 eV (20% of the mean size) in rev-vdW-DF2, 0.33 (37%) in r²SCAN+rVV10, 0.18 (21%) in optB88-vdW and 0.27 (30%) in RPBE. These are too few for a pass.", "A lower arrangement may exist. A fragment that is no step's reactant has seldom had such a start.", "Of 161 random states and tops on covered faces, a search twice as long from another seed found one lower by over 0.1 eV for 29 (18%), by 1.12 eV at most, and only a higher one for 25. It found one for 1 of the 2 that had none.", "In 14 random cases with no spin in the narrower cells, VASP's r²SCAN+rVV10 gave the saddles' heights over their two ends within 0.008 eV of this program's on average (1.0% of their mean size), and 0.04 eV at worst."], "search": "The learned potential PET-MAD relaxed 60 starts, and then 32 changes to the lowest. Another learned potential relaxed the lowest again. DFT relaxed 5 of the proposed structures.", "reaction": "Cl(g) → Cl*", "its_energy_eV": {"covered": {"rev-vdW-DF2": -3.4, "r²SCAN+rVV10": -3.44, "optB88-vdW": -3.39, "RPBE": -2.81, "range": "0.63 eV, 19% of their mean size (0.05 eV without RPBE)", "signs": "agree"}, "clean": {"rev-vdW-DF2": -3.34, "r²SCAN+rVV10": -3.35, "optB88-vdW": -3.31, "RPBE": -2.87}}, "rise_from_the_clean_face_eV": {"rev-vdW-DF2": -0.05, "r²SCAN+rVV10": -0.09, "optB88-vdW": -0.08, "RPBE": 0.07, "range": "0.16 eV, of values near zero (0.04 eV without RPBE)", "signs": "differ, but only by RPBE's"}, "in_rev-vdW-DF2": {"bonded": "Cl to 1 Mo", "bonded_on_the_clean_face": "Cl to 1 Mo and 1 Si", "bonds_to_the_slab_Å": {"Cl1–Mo(s)": [2.38]}, "bader_charge_e": -0.53, "work_function_eV": {"the_layer_alone": 5.11, "with_it": 5.23}, "wavenumbers_cm-1": "80 109 274", "to_the_nearest_spectators_Å": ["Cl1–Cl(l) 3.32", "Cl1–Cl(l) 3.63", "Cl1–Cl(l) 4.24"], "structure_Å": "Cl1 0.00 0.00 1.90; Mo(s) -0.04 0.18 -0.47; Cl(l) 0.43 3.29 1.68; Cl(l) 2.75 -2.36 1.68; Cl(l) -3.54 -2.33 1.69"}, "run_times": ["a search for a fragment's layers with the learned potential PET-MAD (92 atoms): 3,029 s on 16 vCPUs (AMD EPYC).", "anneals by molecular dynamics, and relaxations with a learned potential, and not DFT (78 atoms): 100 s on one shared H100.", "relaxations with a learned potential, and not DFT, 2 runs (78 to 79 atoms): 1 s each on one shared H100.", "rev-vdW-DF2 relaxation of a slab in our DFT code, 10 runs (78 to 79 atoms): 34 to 79 s each on 16 vCPUs (AMD EPYC, Intel Xeon).", "rev-vdW-DF2 single point on a slab in our DFT code, with a search for lower electronic states, 4 runs (78 to 79 atoms): 28 to 782 s each on 16 vCPUs (AMD EPYC, Intel Xeon).", "a search for a fragment's poses with the learned potential PET-MAD (73 atoms): 57 s on 16 vCPUs (AMD EPYC).", "a search for a fragment's poses among spectators with the learned potential PET-MAD (79 atoms): 276 s on 16 vCPUs (Intel Xeon).", "r²SCAN+rVV10 single point on a slab in our DFT code, with a search for lower electronic states, 2 runs (78 to 79 atoms): 134 to 214 s each on 16 vCPUs (AMD EPYC, Intel Xeon).", "optB88-vdW single point on a slab in our DFT code, with a search for lower electronic states, 2 runs (78 to 79 atoms): 48 to 61 s each on 16 vCPUs (AMD EPYC).", "RPBE single point on a slab in our DFT code, with a search for lower electronic states, 2 runs (78 to 79 atoms): 48 to 59 s each on 16 vCPUs (AMD EPYC, Intel Xeon).", "rev-vdW-DF2 force constants of an adsorbate by finite differences in our DFT code (79 atoms): 106 s on 16 vCPUs (AMD EPYC)."]}